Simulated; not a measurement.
{"material": "Al0.67Sc0.33N with B on 8.33% of the cation sites, as a (0001) film at +2% biaxial strain", "series": ["Wurtzites with 4 B on cation sites, in a cell of 48 formula units, as a film at +2% strain: the host changes", "Al0.67Sc0.33N with 4 B on cation sites, in a cell of 48 formula units, as a film: the strain changes", "Al0.67Sc0.33N with 4 X on cation sites, in a cell of 48 formula units, as a film at +2% strain: the element X changes", "Al0.67Sc0.33N with n B on cation sites, in a cell of 48 formula units, as a film at +2% strain: the number n changes"], "method": "Plane-wave PAW DFT in our DFT code, with static nuclei, in a neutral periodic cell of 48 formula units, Al28Sc16B4N48. Structures were searched with the learned potential PET-MAD, which also proposed the steps, and relaxed on r²SCAN+rVV10's forces at the k-point (¼, ¼, ¼). Values in r²SCAN, PBEsol and LDA are each relaxed again in that functional, on its own lattice, and HSE06's are single points on the r²SCAN+rVV10 structures. Energies, gaps and charges are taken on four k-points that include Γ, after a search for lower electronic states, which also tries spin in the main method, and in the others if the gap is narrow. A gap is between the last filled and the first empty level there, a defect's included. The smooth cutoff is centred at 570 eV, or 510 eV in HSE06. The film is a bulk cell with no surfaces, whose plane is held at this strain from the same composition's stress-free wurtzite phase (positive is tensile). Its height is free. The cations are in one fixed quasi-random arrangement. Coordinations are Hoppe's effective ones, with their weighted bond lengths. The layered structure is the wurtzite's own cell, relaxed with each column's mean buckling held at zero, so it needn't be a minimum. Two cells' levels are lined up by the mean electrostatic potential at their N atoms. There is no vibrational, surface or interface energy.", "known_errors": ["The checks against measurements give mean differences, for r²SCAN+rVV10 unless another method is named. Our marks were set beforehand. A value's is in brackets, and changes between compositions or stresses have to be within 50% of their size, with 80% going the right way.", "The lattice constant a, against AlScN and GaScN films: 0.8% off on 13 values (mark 1%); the changes are 31% off; 9 of 9 go the right way. This met our marks.", "The ratio c/a, against AlScN, AlBN, GaScN and ZnMgO films: 0.9% off on 20 values (mark 1.5%); the changes are 33% off; 12 of 12 go the right way. This met our marks.", "The HSE06 gap, against AlScN, AlBN, AlYN and ZnMgO films: 12% off on 13 values (mark 10%); the changes are 39% off; 7 of 8 go the right way. This missed our marks.", "The dopant's share past which rock salt is lower than wurtzite, against where it first appears in films: 33% off on 4 values (mark 25%). This missed our marks. It's 49% against 35 to 40% in AlScN, 37% against 58% in ZnMgO, and 19% against 30% in AlCrN.", "Other dopants weren't checked, nor the effects of vacancies or strain.", "VASP's r²SCAN+rVV10 differs by 1% on 7 energies (of 339 meV per formula unit on average).", "In undoped crystals, on 33 energies (of 350 meV per formula unit on average), the differences from the RPA are 3% for r²SCAN+rVV10, 5% for r²SCAN, 9% for PBEsol, 6% for LDA and 4% for HSE06.", "A doped cell's stress-free phases are searched twice, the second time harder. So a lower form may remain.", "Another quasi-random arrangement of the dopants changed 36 energies between phases by 5% on average, and 27 meV per formula unit at most."], "energy_over_the_wurtzite_phase_meV_per_formula_unit": {"layered hexagonal (held flat)": {"r²SCAN+rVV10": 134.5, "r²SCAN": 143.3, "PBEsol": 105.4, "LDA": 99.9, "HSE06": 137.9, "methods_agree_on_the_sign": "yes"}}, "lowest_of_these": {"r²SCAN+rVV10": "wurtzite", "r²SCAN": "wurtzite", "PBEsol": "wurtzite", "LDA": "wurtzite", "HSE06": "wurtzite"}, "changes": {"from": "Al0.67Sc0.33N with B on 8.33% of the cation sites, as a (0001) film at 0% biaxial strain", "the layered hexagonal (held flat) phase's energy over the wurtzite phase's, in meV per formula unit": {"r²SCAN+rVV10": -57.3, "r²SCAN": -57.4, "PBEsol": -52.2, "LDA": -52.4, "HSE06": -54.7, "methods_agree_on_the_sign": "yes"}, "the wurtzite phase's gap, in eV": {"r²SCAN+rVV10": -0.19, "r²SCAN": -0.17, "PBEsol": -0.23, "LDA": -0.26, "HSE06": -0.2, "methods_agree_on_the_sign": "yes"}, "the wurtzite phase's last filled and first empty levels, in eV": {"HSE06": [0.13, -0.07]}}, "phases": {"wurtzite": {"search": "PET-MAD relaxed 17 starts, of which 17 kept this phase, and r²SCAN+rVV10 refined 1.", "r²SCAN+rVV10": {"a_A": 3.31, "c_A": 4.788, "c_over_a": 1.446, "mean_u": 0.4142, "least_and_most_buckling_of_a_column_A": [-0.08, 0.74], "volume_per_cation_site_A3": 22.71, "by_element": {"Al": {"coordination": 4.0, "bond_A": 1.916, "bader_charge_e": 2.49}, "Sc": {"coordination": 4.2, "bond_A": 2.11, "bader_charge_e": 1.9}, "B": {"coordination": 2.9, "bond_A": 1.516, "bader_charge_e": 2.24}, "N": {"coordination": 3.2, "bond_A": 1.858, "bader_charge_e": -2.27}}, "mean_stress_in_the_plane_GPa": 5.4}, "r²SCAN": {"a_A": 3.312, "c_A": 4.813}, "PBEsol": {"a_A": 3.317, "c_A": 4.743}, "LDA": {"a_A": 3.294, "c_A": 4.68}, "gap_eV": {"r²SCAN+rVV10": 2.59, "r²SCAN": 2.62, "PBEsol": 2.12, "LDA": 2.06, "HSE06": 3.44}}, "layered hexagonal (held flat)": {"r²SCAN+rVV10": {"a_A": 3.31, "c_A": 4.496, "c_over_a": 1.358, "mean_u": 0.5, "least_and_most_buckling_of_a_column_A": [0.0, 0.0], "volume_per_cation_site_A3": 21.33, "by_element": {"Al": {"coordination": 3.9, "bond_A": 1.919, "bader_charge_e": 2.51}, "Sc": {"coordination": 4.5, "bond_A": 2.092, "bader_charge_e": 1.87}, "B": {"coordination": 2.7, "bond_A": 1.489, "bader_charge_e": 2.24}, "N": {"coordination": 3.3, "bond_A": 1.859, "bader_charge_e": -2.27}}, "mean_stress_in_the_plane_GPa": -4.1}, "r²SCAN": {"a_A": 3.312, "c_A": 4.517}, "PBEsol": {"a_A": 3.317, "c_A": 4.46}, "LDA": {"a_A": 3.294, "c_A": 4.406}, "gap_eV": {"r²SCAN+rVV10": 1.78, "r²SCAN": 1.83, "PBEsol": 1.35, "LDA": 1.27, "HSE06": 2.6}, "last_filled_and_first_empty_levels'_shifts_from_the_wurtzite_phase_eV": {"HSE06": [0.6, -0.24]}}}, "r²SCAN+rVV10_structure_of_the_wurtzite_phase": {"cell_A": [[9.93, 0.0, 0.0], [0.0, 11.466, 0.0], [0.0, 0.0, 9.575]], "fractional_positions": {"Al": "0.0057 0.0083 0.0027; 0.1691 0.2473 0.0129; 0.9988 0.1619 0.2584; 0.9976 0.0109 0.5111; 0.1517 0.2603 0.4953; 0.9951 0.1879 0.7542; 0.1706 0.9355 0.2578; 0.9913 0.4949 0.5043; 0.0103 0.6716 0.7415; 0.1642 0.9249 0.7518; 0.3369 0.1729 0.2661; 0.5064 0.4073 0.2650; 0.5139 0.2486 0.5075; 0.3358 0.4988 0.0179; 0.5014 0.7442 0.9975; 0.5161 0.9196 0.2642; 0.5159 0.7436 0.5151; 0.5107 0.9077 0.7485; 0.8399 0.2391 0.0001; 0.6752 0.1597 0.2599; 0.6798 0.9960 0.5088; 0.8309 0.2563 0.5061; 0.6744 0.1627 0.7531; 0.8500 0.9145 0.2633; 0.6878 0.4940 0.5132; 0.8293 0.7480 0.5098; 0.6799 0.6502 0.7629; 0.8466 0.9191 0.7523", "Sc": "0.1491 0.4226 0.2250; 0.0040 0.4879 0.9375; 0.1606 0.7560 0.0177; 0.1543 0.7580 0.4656; 0.3421 0.0028 0.9932; 0.5099 0.2602 0.9966; 0.3429 0.0009 0.4932; 0.3232 0.1795 0.7336; 0.5030 0.4217 0.7358; 0.3490 0.6756 0.2463; 0.3284 0.4902 0.4744; 0.3212 0.6620 0.7348; 0.6780 0.9931 0.9972; 0.8242 0.4177 0.2234; 0.8419 0.7411 0.9942; 0.6748 0.6654 0.2450", "B": "0.1625 0.4227 0.6995; 0.9469 0.6488 0.2782; 0.7899 0.3869 0.7827; 0.6088 0.5210 0.0248", "N": "0.0025 0.0035 0.2026; 0.1659 0.2319 0.2118; 0.9909 0.1710 0.4574; 0.1421 0.4152 0.4406; 0.0025 0.0168 0.7060; 0.1422 0.2870 0.6951; 0.0069 0.1708 0.9504; 0.1794 0.4105 0.0004; 0.9726 0.5397 0.2011; 0.1839 0.7753 0.2327; 0.9727 0.6543 0.4354; 0.1551 0.9395 0.4536; 0.0426 0.5065 0.7009; 0.1551 0.7671 0.6951; 0.0074 0.6640 0.9326; 0.1615 0.9289 0.9509; 0.3493 0.0084 0.2300; 0.5077 0.2458 0.2192; 0.3331 0.1889 0.4720; 0.5263 0.4112 0.4667; 0.3410 0.9918 0.7146; 0.5165 0.2454 0.7098; 0.3294 0.1794 0.9501; 0.5061 0.4453 0.9564; 0.3466 0.4899 0.2285; 0.5176 0.7680 0.1954; 0.3474 0.6727 0.4736; 0.5258 0.9051 0.4635; 0.3026 0.4728 0.6956; 0.5200 0.7382 0.7125; 0.3378 0.6603 0.9748; 0.5087 0.8992 0.9434; 0.6808 0.9964 0.2179; 0.8371 0.2355 0.1972; 0.6729 0.1614 0.4601; 0.8344 0.4129 0.4445; 0.6774 0.9973 0.7095; 0.8227 0.2661 0.7061; 0.6795 0.1655 0.9484; 0.8274 0.3909 0.9287; 0.6399 0.4946 0.1732; 0.8624 0.7492 0.2169; 0.6725 0.6572 0.4648; 0.8431 0.9141 0.4638; 0.7067 0.4856 0.7108; 0.8362 0.7465 0.7108; 0.6540 0.6391 0.9673; 0.8572 0.9174 0.9483"}}, "run_times": ["one phase's search with PET-MAD, and its r²SCAN+rVV10 relaxations in our DFT code, 2 runs (96 atoms): 232 to 321 s each on 8 vCPUs (AMD EPYC).", "one phase's r²SCAN+rVV10 relaxations in our DFT code as a clamped film, with starts and steps from PET-MAD (96 atoms): 205 s on 8 vCPUs (AMD EPYC).", "one route's r²SCAN+rVV10 relaxations and elastic bands in our DFT code, with starts and steps from PET-MAD (96 atoms): 295 s on 8 vCPUs (AMD EPYC).", "r²SCAN+rVV10 single points in our DFT code, with a search for lower electronic states and Bader charges (96 atoms): 328 s on 16 vCPUs (Intel Xeon).", "the phases, bands and saddle relaxed again in r²SCAN, in our DFT code, with steps from PET-MAD (96 atoms): 126 s on 8 vCPUs (AMD EPYC).", "r²SCAN single points in our DFT code, with a search for lower electronic states (96 atoms): 141 s on 16 vCPUs (Intel Xeon).", "the phases, bands and saddle relaxed again in PBEsol, in our DFT code, with steps from PET-MAD (96 atoms): 91 s on 8 vCPUs (AMD EPYC).", "PBEsol single points in our DFT code, with a search for lower electronic states (96 atoms): 45 s on 16 vCPUs (Intel Xeon).", "the phases, bands and saddle relaxed again in LDA, in our DFT code, with steps from PET-MAD (96 atoms): 107 s on 8 vCPUs (AMD EPYC).", "LDA single points in our DFT code, with a search for lower electronic states (96 atoms): 90 s on 16 vCPUs (Intel Xeon).", "HSE06 single points in our DFT code, with a search for lower electronic states (96 atoms): 25 s on one H100."]}